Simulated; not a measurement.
{"formula": "NiPd2", "space_group": "Pnma", "property": "band gap", "method": {"name": "HSE06, without phonons or spin–orbit coupling", "program": "dft", "known_error": "In our tests HSE06 closed several narrow gaps, of up to 0.3 eV, and an optical one of 0.75 eV. A zero can also be false where the real crystal has a lower symmetry."}, "notes": ["The remaining notes are on the crystal's structure and ground state.", "r²SCAN can give a metal moments that are too large, or that the real one lacks, and can choose the wrong order."], "caution": "The crystal's structure or ground state is in some doubt; see the notes after the results.", "values": {"band_gap_eV": 0.0}, "structure": {"cell": {"a": 5.379, "b": 3.871, "c": 7.941}, "sites": [["Ni", "4c", 0.1391, 0.25, 0.0892], ["Pd", "4c", 0.0953, 0.25, 0.7647], ["Pd", "4c", 0.1422, 0.25, 0.4217]], "relaxed_in": "r²SCAN", "starting_structure": "a calculated one from the Alexandria database"}, "ground_state": {"method": "r²SCAN", "program": "dft", "energy_above_hull_meV_per_atom": 27, "band_gap_eV": 0.0, "magnetic_order": "ferromagnetic"}, "notes_on_the_results": {"notes": ["Neither spin has a gap at the Fermi level in HSE06.", "The remaining notes are on the crystal's structure and ground state.", "Another structure of this formula, one from Alexandria in space group I4/mmm, lies 23 meV per atom below the crystal."]}, "run_times": {"this_property": ["HSE06 single point with band energies (12 atoms, 108 k-points, bands at 14 k-points, spin-polarised): 2.1 min on 16 vCPUs (AMD EPYC).", "HSE06 single point (12 atoms, 108 k-points, spin-polarised): 1.7 min on 16 vCPUs (AMD EPYC).", "Together these used 61 vCPU-minutes."]}}